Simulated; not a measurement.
{"formula": "VO2F", "space_group": "P2_12_12_1", "property": "spin–orbit splittings at the band edges", "method": {"name": "r²SCAN with spin–orbit coupling", "program": "dft", "known_error": "In our tests on 11 semiconductors with no atom heavier than tellurium, r²SCAN's split-off energies were typically 5% under the measured ones (in Carrier and Wei, arXiv:cond-mat/0403409), while its gaps are usually too narrow, and its spin splittings have had only one test against measurement (Sakano et al., arXiv:1205.3005)."}, "notes": ["The bands, and so the gap, were made self-consistent with spin–orbit coupling, with no atom moved.", "Coordinates of k are in the reciprocal axes of the conventional cell.", "The remaining notes are on the crystal's structure and ground state.", "In our tests on thirteen oxides of pentavalent V, the gap in r²SCAN was from 13% narrower than the measured one to 30% wider, and more often wider."], "values": {"r²SCAN_gap_without_the_coupling_eV": 2.41, "r²SCAN_gap_with_the_coupling_eV": 2.41, "valence_top_at": "near k = (0.46, 0, 0.42)", "conduction_bottom_at": "near k = (0.33, 0, 0)", "valence_spin_splitting_meV": 1, "conduction_spin_splitting_meV": 10}, "structure": {"cell": {"a": 4.906, "b": 5.057, "c": 8.675}, "sites": [["V", "4a", 0.12, 0.1324, 0.127], ["O", "4a", 0.0948, 0.6506, 0.5168], ["O", "4a", 0.0706, 0.3815, 0.2516], ["F", "4a", 0.1165, 0.1058, 0.6196]], "relaxed_in": "r²SCAN", "starting_structure": "a calculated one from the Materials Project"}, "ground_state": {"method": "r²SCAN", "program": "dft", "energy_above_hull_meV_per_atom": 48, "magnetic_order": "none"}, "notes_on_the_results": {"notes": ["Without the coupling, neither edge is a threefold level that lies clear of the other bands, so no split-off energy is given.", "Spins at the valence edge: the band's two branches lie within 1 meV of each other. At the zone-boundary point k = (0.5, 0, 0.5) the level is fourfold, or nearly, so no one linear coefficient describes it.", "Spins at the conduction edge: the band's two branches lie 9.8 meV apart. The edge is a valley away from the k-points at which time reversal makes them meet, so it has no linear coefficient.", "The remaining notes are on the crystal's structure and ground state.", "Another structure of this formula, one from the Materials Project in space group Cc, lies 44 meV per atom below the crystal."]}, "run_times": {"this_property": ["r²SCAN+SOC single point with band energies (16 atoms, 48 k-points, with a search for the band edges over many further k-points): 41 s on 16 vCPUs (AMD EPYC)."]}}